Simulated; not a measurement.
{"formula": "Bi2CuSnSe5", "space_group": "Cmc2_1", "property": "band gap", "method": {"name": "HSE06, without phonons or spin–orbit coupling, but for the values that name the coupling", "program": "dft", "known_error": "In our tests HSE06 closed several narrow gaps, of up to 0.3 eV, and an optical one of 0.75 eV. A zero can also be false where the real crystal has a lower symmetry."}, "notes": ["The calculation keeps the crystal's symmetry, so it could miss a gap that needs orbitals or charges to order, or atoms to pair.", "The remaining notes are on the crystal's structure and ground state.", "r²SCAN+rVV10 puts Cu's and Ag's filled d levels too high, so such a compound's gap is typically 0.6 to 1.1 eV too narrow, and can close."], "caution": "The crystal's structure or ground state is in some doubt; see the notes after the results.", "values": {"band_gap_eV": 0.0, "band_gap_with_spin_orbit_eV": 0.0}, "structure": {"cell": {"a": 4.035, "b": 17.877, "c": 12.847}, "sites": [["Bi", "4a", 0, 0.0968, 0], ["Bi", "4a", 0, 0.1426, 0.4282], ["Cu", "4a", 0, 0.496, 0.7296], ["Sn", "4a", 0, 0.1998, 0.7335], ["Se", "4a", 0, 0.0492, 0.7935], ["Se", "4a", 0, 0.2874, 0.0868], ["Se", "4a", 0, 0.2951, 0.3934], ["Se", "4a", 0, 0.3639, 0.7722], ["Se", "4a", 0, 0.492, 0.0439]], "relaxed_in": "r²SCAN+rVV10", "starting_structure": "a calculated one from the Alexandria database"}, "ground_state": {"method": "r²SCAN+rVV10", "program": "dft", "energy_above_hull_meV_per_atom": 62, "band_gap_eV": 0.0, "band_gap_with_spin_orbit_eV": 0.0, "magnetic_order": "none"}, "notes_on_the_results": {"notes": ["When HSE06 is made self-consistent with spin–orbit coupling, there is still no gap.", "The remaining notes are on the crystal's structure and ground state.", "The crystal's relaxation moved far from the starting structure."]}, "run_times": {"this_property": ["HSE06 single point with band energies (18 atoms, 60 k-points, bands at 7 k-points): 88 s on 32 vCPUs (Intel Xeon).", "HSE06 single point (18 atoms, 60 k-points): 54 s on 32 vCPUs (Intel Xeon).", "r²SCAN+SOC single point with band energies (18 atoms, 81 k-points, with a search for the band edges over many further k-points): 2.8 min on 16 vCPUs (Intel Xeon).", "HSE06+SOC single point with band energies (18 atoms, 60 k-points, bands at 4 k-points): 68 min on 8 vCPUs (Intel Xeon).", "r²SCAN single point (18 atoms, 20 k-points): 16 s on 4 vCPUs (Intel Xeon).", "r²SCAN single point (18 atoms, 192 k-points): 38 s on 16 vCPUs (Intel Xeon).", "r²SCAN single point with band energies (18 atoms, 120 k-points, bands at 122 k-points): 70 s on 16 vCPUs (Intel Xeon).", "Together these used 12 vCPU-hours."]}}